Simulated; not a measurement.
{"formula": "Co2Ni3Cu", "space_group": "P4/mmm", "property": "plasma frequency and Fermi velocity", "method": {"name": "r²SCAN", "program": "The DFT code and BoltzTraP2 26.3.1", "known_error": "In our tests on 28 metals, its plasma frequencies missed the measured ones by 13% in the median and were mostly too high, most of all in the magnets Fe and FeSn, at 1.7 and 2.6 times the measured."}, "notes": ["BoltzTraP2 interpolated the bands from 304 irreducible k-points. The sums over the Fermi surface are at 300 K, without spin–orbit coupling. The plasma frequency is Drude's, unscreened. All electrons are taken to have one mean free path λ, which isn't calculated. Correlations that make electrons heavier are left out.", "These are the figures of the magnetic order that is given, and can change much with that order.", "The remaining notes are on the crystal's structure and ground state.", "r²SCAN puts the magnetic metals Cr, Fe and Co too low in energy beside many of their compounds, so one that has been made can seem unstable, most of all where that element is among its competing phases.", "r²SCAN can give a metal moments that are too large, or that the real one lacks, and can choose the wrong order."], "structure": {"cell": {"a": 2.462, "c": 10.606}, "sites": [["Co", "2g", 0, 0, 0.1678], ["Ni", "1c", 0.5, 0.5, 0], ["Ni", "2h", 0.5, 0.5, 0.3295], ["Cu", "1b", 0, 0, 0.5]], "relaxed_in": "r²SCAN", "starting_structure": "a calculated one from the Alexandria database"}, "values": {"plasma_frequency_eV": 6.77, "rms_fermi_velocity_1e5_m_per_s": 5.18, "resistivity_times_mean_free_path_1e-16_ohm_m2": 6.88, "lowest_plasma_frequency_eV": 6.58, "highest_plasma_frequency_eV": 6.86, "resistivity_times_mean_free_path_along_best_axis_1e-16_ohm_m2": 6.2, "resistivity_times_mean_free_path_along_worst_axis_1e-16_ohm_m2": 8.78, "spin_polarisation_of_current_percent": 50}, "ground_state": {"method": "r²SCAN", "program": "dft", "energy_above_hull_meV_per_atom": 30, "magnetic_order": "ferromagnetic"}, "notes_on_the_results": {"notes": ["The plasma frequency is 6.86 eV in the ab plane and 6.58 along c, with a root mean square of 6.77.", "The resistivity times λ is 6.20 × 10⁻¹⁶ Ω m² in the ab plane and 8.78 along c, with a harmonic mean of 6.88.", "The mean plasma frequency is 5.86 eV for the majority spin and 3.38 eV for the minority spin, which add in squares. In these sums the two spins have 0.14 and 0.56 states per eV and atom, with root-mean-square velocities of 10.0 and 2.89 × 10⁵ m/s. With one relaxation time, the current's spin polarisation is 50%, in favour of the majority spin."]}, "run_times": {"this_property": ["r²SCAN single point with band energies (6 atoms, 1,568 k-points, bands at 112 k-points, spin-polarised): 36 s on 4 vCPUs (AMD EPYC).", "r²SCAN single point with band energies, 2 runs (6 atoms, 1,568 k-points, spin-polarised): 17 s (bands at 304 k-points) and 21 s (bands at 320 k-points) on 16 vCPUs.", "BoltzTraP2, band interpolation and Boltzmann transport, 2 runs (6 atoms, 17 bands): 33 s (304 irreducible k-points) and 36 s (112 irreducible k-points) on 4 vCPUs (Intel Xeon).", "Together these used 17 vCPU-minutes."]}}